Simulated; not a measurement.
{"formula": "Ca6N3H2Br", "space_group": "P-3m1", "property": "refractive index and optical absorption", "method": {"name": "r²SCAN by independent particles, moved to HSE06's gap, without excitons, local fields, phonons or spin–orbit coupling", "program": "dft", "known_error": "In our tests on 54 crystals with direct gaps over 1.2 eV, it missed the refractive index measured below the gap by 3% on average, while Abbe numbers were about a quarter too high, and absorption near the edge was often only half the measured."}, "notes": ["The onsets share the error of HSE06's gap. In our tests on 150 semiconductors to which it gave 1 to 4 eV, HSE06 missed the measured gap by 0.3 eV on average, and was up to about 1 eV too narrow in ionic ones.", "The remaining notes are on the crystal's structure and ground state.", "The gap in r²SCAN is typically 20 to 30% too narrow, by our tests."], "structure": {"cell": {"a": 3.611, "c": 18.502}, "sites": [["Ca", "2c", 0, 0, 0.2459], ["Ca", "2d", "1/3", "2/3", 0.0664], ["Ca", "2d", "1/3", "2/3", 0.6212], ["N", "1a", 0, 0, 0], ["N", "2d", "1/3", "2/3", 0.3124], ["H", "2d", "1/3", "2/3", 0.8438], ["Br", "1b", 0, 0, 0.5]], "relaxed_in": "r²SCAN", "starting_structure": "a calculated one, made by putting other elements into a structure from the Materials Project or the Crystallography Open Database and relaxing it with the learned potential PET-OMat"}, "values": {"refractive_index_at_long_wavelengths": 2.14, "electronic_permittivity": 4.58, "refractive_index_at_589_nm": 2.26, "refractive_index_at_589_nm_by_polarisation": {"across c": 2.23, "along c": 2.31}, "birefringence_at_long_wavelengths": 0.058, "birefringence_at_589_nm": 0.085, "abbe_number": 12, "onset_of_direct_absorption_at_1_per_μm_eV": 3.32, "onset_above_band_gap_eV": 0.21, "onset_of_direct_absorption_at_10_per_μm_eV": 3.63, "direct_absorption_at_589_nm_per_μm": 0, "efficiency_of_an_ideal_solar_cell_0.5_μm_thick_by_direct_absorption_percent": 2.1}, "ground_state": {"method": "r²SCAN", "program": "dft", "energy_above_hull_meV_per_atom": 6, "magnetic_order": "none"}, "notes_on_the_results": {"notes": ["Every transition is moved up by 0.61 eV, which makes the least direct gap 3.11 eV, as in HSE06. That is also its band gap.", "The transition across r²SCAN's least direct gap, at M, is forbidden or nearly so: its Kane energy 2|p|²/m is under 0.01 eV. The first transition at that point whose mean Kane energy is 1 eV or more lies 0.91 eV higher.", "The polarisations' onsets lie close together: their spread, from where one reaches 1 per μm to where all do, is 0.05 eV.", "Up to 10 eV, the mean ε₂, smoothed by 0.1 eV, has peaks of 5.6 at 4.4 eV, 5.3 at 6.1 eV, 4.2 at 7.0 eV and 5.7 at 9.2 eV.", "Sunlight (AM1.5G) offers 1.3 mA/cm² above the band gap of 3.11 eV, of which a film 500 nm thick on a mirror, with no reflection at its front, absorbs 0.8. With only the radiative loss of a perfect absorber with that gap, a film's efficiency would be 2.1%."]}, "run_times": {"this_property": ["HSE06 single point with band energies (12 atoms, 98 k-points, bands at 4 k-points): 20 s on 16 vCPUs (AMD EPYC).", "r²SCAN single point with independent-particle optics (12 atoms, 144 k-points, 115 bands, k·p interpolation between the k-points): 60 s on 4 vCPUs (Intel Xeon).", "r²SCAN single point with independent-particle optics (12 atoms, 144 k-points, 1 k-point for the optics, 49 empty bands): 16 s on 4 vCPUs (Intel Xeon).", "Together these used 10 vCPU-minutes."]}}